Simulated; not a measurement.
{"formula": "CsAsSe2", "space_group": "Pbca", "property": "point defect", "of": {"defect": "Ni on As's site"}, "method": {"name": "DD-RSH-CAM supercell at one k-point, with the atoms held where r²SCAN+rVV10 left them after a search in PBEsol, and corrected for its size", "program": "VASP 6.6.1, with our DFT code for the band gap and the permittivities, and pydefect 0.10.1 for the correction", "known_error": "Only four levels of V to Ni in semiconductors were checked, which were 0.5 eV from measured ones on average and up to 1.2."}, "notes": ["Charges from +3 to −3 were calculated, in a supercell of 64 atoms whose images lie 11.8 Å apart. There, at one mean-value k-point, away from Γ, VASP relaxed 39 defect structures with PBEsol, and then, with r²SCAN+rVV10, the best at each charge that the defect held. A relaxation stops, often at its first step in the second functional, once it is predicted to gain under 4 meV more in the first or 8 meV in the second, and that gain is counted. One that runs out of steps may have up to 50 meV left. The size correction (after Kumagai and Oba) uses a static permittivity of 6.9 to 9.1 by axis.", "VASP then ran DD-RSH-CAM on six of the defect's structures and on the perfect cell, with the atoms held. Those are the states that were stable in r²SCAN or might become so, with any other spin that lay lowest in PBEsol but that neither of the two could hold, and the hybrid hasn't tested any other charge. The valence-band top is the perfect cell's highest level, moved by r²SCAN's step from its k-point to the true top, and the gap of 2.5 eV is DD-RSH-CAM's by our DFT code. DD-RSH-CAM's share of exact exchange falls from 100% at short range to 18% at long range, which is the inverse of the crystal's electronic permittivity, and is half way between at 0.4 Å.", "Only the nearest neighbours are listed, so longer bonds may be left out.", "The remaining notes are on the crystal's structure and ground state.", "A real form can lie above another if it is made at high pressure or temperature. DFT can also misrank two forms, as r²SCAN puts rutile above anatase, and hcp Co above bcc.", "The gap in r²SCAN+rVV10 is typically 20 to 30% too narrow, by our tests."], "caution": "Some of these results are doubtful; see the notes after them.", "values": {"host_band_gap_eV": 2.51, "stable_charges": [1, -1], "further_charges_may_be_stable": true, "transition_levels": [{"charges": "+1/-1", "above_valence_band_eV": 0.33, "below_conduction_band_eV": 2.18}]}, "structure": {"cell": {"a": 6.806, "b": 9.651, "c": 16.533}, "sites": [["Cs", "8c", 0.1352, 0.1953, 0.0767], ["As", "8c", 0.2379, 0.0294, 0.2847], ["Se", "8c", 0.0155, 0.6323, 0.7153], ["Se", "8c", 0.1353, 0.029, 0.4184]], "relaxed_in": "r²SCAN+rVV10", "starting_structure": "a measured one from the Crystallography Open Database"}, "ground_state": {"method": "r²SCAN+rVV10", "program": "our DFT code", "energy_above_hull_meV_per_atom": 7, "magnetic_order": "none"}, "notes_on_the_results": {"notes": ["As the Fermi level rises through the gap, the defect's charge goes from +1 to −1. (+1/−1) lies 0.33 eV above the valence-band top and 2.18 eV below the conduction-band bottom. It takes more than one electron at once, but there the charge 0 lies 0.00 eV higher, so near that a negative U isn't shown.", "Counting from the valence-band top, the study from r²SCAN+rVV10's energies, in HSE06's gap of 2.0 eV, has (0/−1) at 0.53 eV; (−1/−2) at 1.88 eV. That puts (0/−1) 1.47 eV and (−1/−2) 0.12 eV below HSE06's conduction-band bottom.", "At a charge of −1, with two unpaired electrons and 96% of the atoms' spin on one Ni, it has 3 Se at 2.24 to 2.35 Å, where As had 3 Se at 2.32 to 2.46 Å, and lies 0.6 Å off the site. At a charge of +1, with two unpaired electrons and 91% of the atoms' spin on one Ni, it has 4 Se at 2.27 to 2.51 Å, where As had 3 Se at 2.32 to 2.46 Å, and lies 0.6 Å off the site, and 2 Se atoms have moved 0.7 to 0.8 Å towards the defect's site, and two Se have formed a bond of 2.86 Å.", "At a charge of 0, DD-RSH-CAM leaves a force of 2.6 eV/Å, net of any in the perfect cell, on an atom of a localised state that misses being stable by 0.00 eV, so that state might gain up to some tenths of an eV by relaxing.", "At a charge of 0, −1, −2 and −3 at least one starting structure didn't settle, or rearranged the whole cell, and is left out. Where Ni has a partly filled d or f shell, its levels are less sure, since its structures and spins come from semilocal functionals, and a hybrid too can misplace such a shell.", "In r²SCAN another spin lay about as low at a charge of 0. The hybrid may not have been run with that spin, so such a charge may be more stable than it seems here.", "The remaining notes are on the crystal's structure and ground state.", "The crystal lies 7 meV per atom above another structure of this formula, a measured one (COD 2208447) in space group P2_1/c."]}, "run_times": {"this_property": ["Our DFT code, r²SCAN DFPT permittivity and Born charges with their ground state (32 atoms, 18 k-points, further k-points of its own for the field's response): 3.6 min on 16 vCPUs (Intel Xeon).", "Our DFT code, RPA@r²SCAN dielectric matrix at one q-point with its ground state (32 atoms, 2 k-points, 4,530 empty bands, 100 eV screening cutoff): 10 min on 16 vCPUs (Intel Xeon).", "Our DFT code, DD-RSH-CAM single point (32 atoms, 6 k-points): 2.4 min on 32 vCPUs (AMD EPYC).", "Our DFT code, DD-RSH-CAM's screened stand-in single point with band energies (32 atoms, 6 k-points, bands at 2 k-points): 7.8 min on 32 vCPUs (Intel Xeon).", "Our DFT code, r²SCAN single point (32 atoms, 12 k-points): 24 s on 4 vCPUs (AMD EPYC).", "Our DFT code, r²SCAN single point (32 atoms, 40 k-points): 21 s on 16 vCPUs (AMD EPYC).", "Our DFT code, r²SCAN single point with band energies, 3 runs (32 atoms): from 23 s (12 k-points, bands at 18 k-points) to 31 s (12 k-points, bands at 39 k-points) on 16 vCPUs, summing to 80 s.", "Our DFT code, HSE06 single point with band energies (32 atoms, 6 k-points, bands at 2 k-points): 4.2 min on 32 vCPUs (Intel Xeon).", "Our DFT code, r²SCAN DFPT Γ-point phonons, permittivity and Born charges with their ground state (32 atoms, 18 k-points, further k-points of its own for the field's response): 8.1 min on 16 vCPUs (Intel Xeon).", "pydefect, finite-size charge corrections, 48 runs: 1 to 4 s each on 4 vCPUs (AMD EPYC), summing to 2.0 min.", "Its runs, timed or not, include those on the perfect crystal, and the semilocal search for the defect's structures."]}}